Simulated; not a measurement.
{"formula": "Pd2PtAu8", "space_group": "C2/m", "property": "plasma frequency and Fermi velocity", "method": {"name": "r²SCAN", "program": "The DFT code and BoltzTraP2 26.3.1", "known_error": "In our tests on 28 metals, its plasma frequencies missed the measured ones by 13% in the median and were mostly too high, most of all in the magnets Fe and FeSn, at 1.7 and 2.6 times the measured."}, "notes": ["BoltzTraP2 interpolated the bands from 2570 irreducible k-points. The sums over the Fermi surface are at 300 K, without spin–orbit coupling. The plasma frequency is Drude's, unscreened. All electrons are taken to have one mean free path λ, which isn't calculated. Correlations that make electrons heavier are left out."], "values": {"plasma_frequency_eV": 5.86, "rms_fermi_velocity_1e5_m_per_s": 9.05, "resistivity_times_mean_free_path_1e-16_ohm_m2": 13.8, "lowest_plasma_frequency_eV": 5.44, "highest_plasma_frequency_eV": 6.51, "resistivity_times_mean_free_path_along_best_axis_1e-16_ohm_m2": 11.7, "resistivity_times_mean_free_path_along_worst_axis_1e-16_ohm_m2": 15.2}, "structure": {"cell": {"a": 14.613, "b": 4.09, "c": 6.4, "beta": 105.17}, "sites": [["Pd", "4i", 0.2732, 0, 0.3635], ["Pt", "2a", 0, 0, 0], ["Au", "4i", 0.0933, 0, 0.4549], ["Au", "4i", 0.1816, 0, 0.9096], ["Au", "4i", 0.3614, 0, 0.8131], ["Au", "4i", 0.4546, 0, 0.2697]], "relaxed_in": "r²SCAN", "starting_structure": "a calculated one from the Alexandria database"}, "ground_state": {"method": "r²SCAN", "program": "dft", "energy_above_hull_meV_per_atom": 18, "magnetic_order": "none"}, "notes_on_the_results": {"notes": ["The plasma frequency is 6.51 eV along [10−1], 5.56 at 21° from the normal to the ab plane and 5.44 along b, with a root mean square of 5.86. On their own k-mesh, these sums have 0.27 states per eV and atom at the Fermi level.", "The resistivity times λ is 11.7 × 10⁻¹⁶ Ω m² at 5° from [10−1], 15.1 along b and 15.2 at 26° from the normal to the ab plane, with a harmonic mean of 13.8."]}, "run_times": {"this_property": ["r²SCAN single point with band energies, 10 runs (11 atoms, 240 k-points): from 18 s (bands at 121 k-points) to 36 s (bands at 857 k-points) on 16 vCPUs (AMD EPYC), summing to 4.4 min.", "BoltzTraP2, band interpolation and Boltzmann transport, 4 runs (11 atoms, 7 bands): from 9 s (121 irreducible k-points) to 41 s (2,570 irreducible k-points) on 4 vCPUs (AMD EPYC), summing to 77 s.", "Together these used 76 vCPU-minutes."]}}